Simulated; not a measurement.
{"formula": "Nd2CuO4", "space_group": "I4/mmm", "property": "a first look at the phonon spectrum and its stability", "method": {"name": "harmonic phonons in a learned potential, starting from the crystal as relaxed in r²SCAN+U (U = 3 eV on Cu)", "program": "the learned potential PET-OMat", "settings": {"potential": "PET-OMat"}, "run_in": "PET-OMat", "by_quantity": ["highest phonon at Γ without LO–TO splitting: PET-OMat, harmonic, on a structure that the potential relaxed and DFT didn't"], "in_general": "The potential, and not DFT, relaxes the crystal. Force constants come from moving each atom in a supercell. A potential has no electric fields or spins, so the LO–TO splitting is missing. In PET-MAD, 14 of 217 non-magnetic crystals known at room temperature have imaginary modes, and nine in ten of the stable ones' entropies lie within 8% of measured ones (CRC Handbook; Robie and Hemingway, 1995). The potential gives the forces, and no DFT is run. Our own scripts relax the crystal, and find the force constants and frequencies at the calculated wavevectors. phonopy interpolates, and the scripts sum over its modes.", "caveats": ["Our PAW files hold the 4f electrons of Nd in the core, as those of a trivalent ion, so its 4f moments and levels are left out unless a method treats that shell by name."]}, "notes": ["Dispersion: every mode's frequency in cm⁻¹ along three lines from Γ, in the reciprocal axes of the conventional cell, up to the wave that doubles the primitive cell. A point with * is interpolated."], "caution": "Some of these results are doubtful; see the notes after them.", "structure": {"cell": {"a": 3.957, "c": 12.247}, "sites": [["Nd", "4e", 0, 0, 0.351], ["Cu", "2a", 0, 0, 0], ["O", "4c", 0, 0.5, 0], ["O", "4d", 0, 0.5, 0.25]], "relaxed_in": "r²SCAN+U (U = 3 eV on Cu)", "starting_structure": "a measured one from the Crystallography Open Database"}, "values": {"has_no_imaginary_phonon_by_a_learned_potential": false, "lowest_optical_phonon_at_Γ_(negative_if_imaginary)_by_a_learned_potential_in_cm⁻¹": 104, "highest_phonon_at_Γ_without_the_LO_shift_by_a_learned_potential_in_cm⁻¹": 493, "lowest_phonon_among_the_waves_that_double_the_cell_(negative_if_imaginary)_by_a_learned_potential_in_cm⁻¹": -76, "most_imaginary_phonon_(negative_or_0_if_there_is_none)_by_a_learned_potential_in_cm⁻¹": -76, "top_of_the_phonon_spectrum_by_a_learned_potential_in_cm⁻¹": 571, "mean_phonon_frequency_by_a_learned_potential_in_cm⁻¹": null, "ratio_of_the_lowest_phonon_gap's_upper_edge_to_its_lower_(1_if_there_is_no_gap)_by_a_learned_potential": null, "zero-point_energy_by_a_learned_potential_in_meV_per_atom": null, "vibrational_entropy_at_298_K_by_a_learned_potential_in_J/(K·mol_of_atoms)": null, "harmonic_heat_capacity_at_298_K_by_a_learned_potential_in_J/(K·mol_of_atoms)": null}, "notes_on_the_results": {"notes": ["Harmonic phonons in the learned potential PET-OMat, which learned PBE, from moving each atom in a supercell at least 11 Å across. The potential itself relaxed the crystal, to 13.90 Å³ per atom, and every value here is for that structure, which DFT didn't relax. The potential has no electric fields, so a polar insulator's LO–TO splitting is missing, and the top of its spectrum may be too low. PET-OMat takes no spins as input, and learned mostly from parallel ones.", "Stability: there are imaginary modes at 2 of the 10 wavevectors that were calculated. The lowest mode is 76i cm⁻¹ at q = (1/2, 1/2, 0). It has 100% of its kinetic energy on O, and moves the atoms mostly perpendicular to c. O moves furthest. So in this potential the crystal would distort at 0 K. A potential can invent such a mode, and only DFT can settle it. Here q is in the reciprocal axes of the conventional cell.", "At Γ the optical modes are at 104 (×2), 117 (×2), 123, 221, 239, 249, 249 (×2), 339, 344 (×2), 470 (×2), 489 and 493 (×2) cm⁻¹. The whole spectrum's top is 571 cm⁻¹.", "On the zone's boundary, where a wave doubles the cell, the lowest mode at each point is 76i cm⁻¹ at q = (1/2, 1/2, 0), 46 cm⁻¹ at q = (0, 0, 1) and 92 cm⁻¹ at q = (1/2, 0, 1/2).", "The following don't count as values, since they need every mode to be real. With every imaginary mode, which is 0.3% of all, taken as a real one of the same size, the sums over the zone give a mean frequency of 266 cm⁻¹, a zero-point energy of 49.6 meV per atom, and at 298 K an entropy of 25.0 and a heat capacity of 21.3 J/(K·mol of atoms).", "Along (ζ, 0, 0), ζ = 0: 0 (×3), 104 (×2), 117 (×2), 123, 221, 239, 249, 249 (×2), 339, 344 (×2), 470 (×2), 489, 493 (×2); ζ = 1/4*: 44, 83, 101, 110, 119, 131, 145, 156, 199, 231, 252, 256, 285, 342, 380, 415, 427, 441, 458, 472, 515; ζ = 1/2: 71, 98, 100, 115, 131, 168 (×2), 190, 207, 216, 236, 273, 286, 372, 379, 391, 428, 428, 456, 496, 506; ζ = 3/4*: 70, 79, 99, 105, 126, 129, 155, 171, 174, 188, 250, 272, 291, 370, 375, 420, 431, 444, 456, 474, 516; ζ = 1: 46 (×2), 79 (×2), 110, 115, 123 (×2), 162, 191, 258 (×2), 339 (×2), 363, 372, 469 (×2), 494 (×2), 497.", "Along (ζ, ζ, 0), ζ = 0: as above; ζ = 1/8*: 31, 36, 93, 110, 111, 127, 132, 138, 210, 238, 241, 248, 285, 330, 346, 411, 434, 459, 467, 475, 517; ζ = 1/4: 55, 74, 117, 120, 126, 138, 146, 193, 206, 226, 237, 248, 314, 320, 344, 366, 414, 420, 456, 526, 539; ζ = 3/8*: 60, 74, 104, 124, 132, 151, 165, 194, 233, 242, 246, 251, 305, 331, 336, 343, 345, 365, 442, 556, 570; ζ = 1/2: 76i, 84, 114, 123, 144, 162, 173, 186, 230, 255, 259, 265, 301, 303, 330, 331, 341, 350, 435, 562, 570.", "Along (0, 0, ζ), ζ = 0: as above; ζ = 1/4*: 15 (×2), 36, 100 (×2), 119 (×2), 124, 215, 235, 250 (×2), 269, 343 (×2), 346, 469 (×2), 490, 493 (×2); ζ = 1/2: 29 (×2), 68, 92 (×2), 121 (×2), 124, 204, 206, 253 (×2), 320, 342 (×2), 359, 469 (×2), 492, 494 (×2); ζ = 3/4*: 40 (×2), 83 (×2), 95, 121, 123 (×2), 175, 196, 256 (×2), 340 (×2), 353, 368, 469 (×2), 494 (×2), 495; ζ = 1: 46 (×2), 79 (×2), 110, 115, 123 (×2), 162, 191, 258 (×2), 339 (×2), 363, 372, 469 (×2), 494 (×2), 497."], "on_the_method": {"caveats": ["Stability: there are imaginary modes at 2 of the 10 wavevectors that were calculated.", "The following don't count as values, since they need every mode to be real. With every imaginary mode, which is 0.3% of all, taken as a real one of the same size, the sums over the zone give a mean frequency of 266 cm⁻¹, a zero-point energy of 49.6 meV per atom, and at 298 K an entropy of 25.0 and a heat capacity of 21.3 J/(K·mol of atoms)."]}}, "run_times": {"this_calculation": ["The learned potential PET-OMat, relaxation, and finite-displacement phonons in a supercell (224 atoms, 42 displacements): 29 s on 4 vCPUs (Intel Xeon).", "phonopy, phonon spectrum and thermal properties from given force constants (7 atoms): 2 s on 4 vCPUs (Intel Xeon).", "phonopy, phonon dispersion from given force constants (7 atoms): 1 s on 4 vCPUs (Intel Xeon).", "Together these used 2.1 vCPU-minutes."]}}